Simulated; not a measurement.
{"formula": "Sr3BiP", "space_group": "P2_1/c", "property": "spin–orbit splittings at the band edges", "method": {"name": "r²SCAN with spin–orbit coupling", "program": "dft", "known_error": "In our tests on 11 semiconductors with no atom heavier than tellurium, r²SCAN's split-off energies were typically 5% under the measured ones (in Carrier and Wei, arXiv:cond-mat/0403409), while its gaps are usually too narrow, and its spin splittings have had only one test against measurement (Sakano et al., arXiv:1205.3005)."}, "notes": ["The bands, and so the gap, were made self-consistent with spin–orbit coupling, with no atom moved.", "The crystal has an inversion, which with time reversal keeps every level twofold, so no band's spins are split.", "Coordinates of k are in the reciprocal axes of the conventional cell.", "The remaining notes are on the crystal's structure and ground state.", "Without spin–orbit coupling, the gap in r²SCAN+rVV10 of a compound of Pb, Bi or Po can be far wider than the real one, as it is in PbTe and Bi₂Te₃.", "With spin–orbit coupling a gap in r²SCAN+rVV10 is usually too narrow, so it needn't be nearer the real one than the gap without."], "caution": "The crystal's structure or ground state is in some doubt; see the notes after the results.", "values": {"r²SCAN_gap_without_the_coupling_eV": 0.85, "r²SCAN_gap_with_the_coupling_eV": 0.61, "valence_top_at": "zone-boundary point k = (0.5, 0, 0)", "conduction_bottom_at": "Γ", "valence_spin_splitting_meV": 0, "valence_spin_splitting_coefficient_α_eV_Å": 0, "conduction_spin_splitting_meV": 0, "conduction_spin_splitting_coefficient_α_eV_Å": 0}, "structure": {"cell": {"a": 9.275, "b": 8.483, "c": 8.976, "beta": 99.44}, "sites": [["Sr", "4e", 0.0485, 0.0004, 0.2171], ["Sr", "4e", 0.2571, 0.6123, 0.078], ["Sr", "4e", 0.3673, 0.2044, 0.9795], ["Bi", "4e", 0.4104, 0.5657, 0.7637], ["P", "4e", 0.0597, 0.2178, 0.5089]], "relaxed_in": "r²SCAN+rVV10", "starting_structure": "a calculated one from the Alexandria database"}, "ground_state": {"method": "r²SCAN+rVV10", "program": "dft", "energy_above_hull_meV_per_atom": 62, "magnetic_order": "none"}, "notes_on_the_results": {"notes": ["Without the coupling, neither edge is a threefold level that lies clear of the other bands, so no split-off energy is given.", "The remaining notes are on the crystal's structure and ground state.", "The crystal lies 62 meV per atom above another structure of this formula, one built by analogy with a form of Ca₃BiP, in space group Pnma."]}, "run_times": {"this_property": ["r²SCAN single point (20 atoms, 3×3×3 k-mesh): 32 s on 4 vCPUs (Intel Xeon).", "r²SCAN single point (20 atoms, 60 k-points): 12 s on 16 vCPUs (AMD EPYC).", "r²SCAN single point with band energies, 3 runs (20 atoms, 36 k-points): from 7 s (bands at 10 k-points) to 22 s (bands at 89 k-points) on 16 vCPUs (AMD EPYC), summing to 40 s.", "r²SCAN+SOC single point with band energies (20 atoms, 24 k-points, with a search for the band edges over many further k-points): 26 s on 16 vCPUs (AMD EPYC).", "Together these used 23 vCPU-minutes."]}}